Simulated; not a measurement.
{"formula": "Sn3GeSe4", "space_group": "Pm", "property": "point defect", "of": {"defect": "Sb on Se's site", "site": ["Se", "1a", 0.3972, 0, 0.2528]}, "method": {"name": "HSE06 supercell at one k-point, with the atoms held where r²SCAN+rVV10 left them after a search in PBEsol, and corrected for its size", "program": "VASP 6.6.1, with our DFT code for the band gap and the permittivities, and pydefect 0.10.1 for the correction"}, "notes": ["Charges from +3 to −3 were calculated, in a supercell of 48 atoms whose images lie 10.0 Å apart. There, at one mean-value k-point, away from Γ, VASP relaxed 25 defect structures with PBEsol, and then, with r²SCAN+rVV10, the best at each charge that the defect held. A relaxation stops, often at its first step in the second functional, once it is predicted to gain under 4 meV more in the first or 8 meV in the second, and that gain is counted. One that runs out of steps may have up to 50 meV left. The size correction (after Kumagai and Oba) uses a static permittivity of 24 to 34 by axis. Of three sites it is on the one that is lowest at a charge of −1, by 0.16 and 0.25 eV in PBEsol. Its other charges were started only there, and on another site its levels may differ. Of the four sites that Se has, only three were calculated.", "Only the nearest neighbours are listed, so longer bonds may be left out."], "caution": "Some of these results are doubtful; see the notes after them.", "structure": {"cell": {"a": 4.579, "b": 4.039, "c": 11.367, "beta": 90.19}, "sites": [["Sn", "1a", 0, 0, 0], ["Sn", "1a", 0.2706, 0, 0.4906], ["Sn", "1b", 0.4959, 0.5, 0.7297], ["Ge", "1b", 0.7556, 0.5, 0.2351], ["Se", "1a", 0.3972, 0, 0.2528], ["Se", "1a", 0.8991, 0, 0.7574], ["Se", "1b", 0.4025, 0.5, 0.9668], ["Se", "1b", 0.8691, 0.5, 0.4547]], "relaxed_in": "r²SCAN+rVV10", "starting_structure": "a calculated one from the Open Quantum Materials Database"}, "values": {"host_band_gap_eV": 0.95}, "ground_state": {"method": "r²SCAN+rVV10", "program": "our DFT code", "energy_above_hull_meV_per_atom": 14, "magnetic_order": "none"}, "notes_on_the_results": {"notes": ["VASP then ran HSE06 on four of the defect's structures and on the perfect cell, with the atoms held. Those are the states that were stable in r²SCAN or might become so, and the hybrid hasn't tested any other charge. The valence-band top is the perfect cell's highest level, moved by r²SCAN's step from its k-point to the true top, and the gap of 0.9 eV is HSE06's by our DFT code. These values leave out spin–orbit coupling, which narrows the ground state's gap by 0.03 eV.", "A carrier is widely spread in the hybrid. In so small a cell its exchange with itself and the size correction then make its level too deep, so that isn't settled. In our tests such acceptors came out 0.15 to 0.35 eV deeper than measured.", "A charge of +1 isn't counted, since its last carriers are probably the band's own, which only so small a cell holds near the defect.", "As the Fermi level rises through the gap, the defect's charge seems to go from +1 to 0, then −1. (+1/0) isn't settled, and came out 0.08 eV above the valence-band top and 0.87 eV below the conduction-band bottom. (0/−1) isn't settled, and came out 0.16 eV above the valence-band top and 0.78 eV below the conduction-band bottom.", "Counting from the valence-band top, the study from r²SCAN+rVV10's energies, in the same gap, has (0/−1) at 0.02 eV.", "At a charge of −1, it has 3 Ge at 2.75 to 3.16 Å and 2 Sn at 2.93 to 3.16 Å, where Se had 2 Ge at 2.61 Å and 1 Sn at 2.77 Å. At a charge of 0, with one unpaired electron, it has 3 Ge at 2.76 to 3.22 Å and 2 Sn at 2.96 to 3.16 Å, where Se had 2 Ge at 2.61 Å and 1 Sn at 2.77 Å. At a charge of +1, it has 4 Ge at 2.77 to 3.32 Å and 2 Sn at 2.97 to 3.11 Å, where Se had 2 Ge at 2.61 Å and 1 Sn at 2.77 Å, and lies 0.3 Å off the site.", "At a charge of +1 and 0 a carrier has a wide orbital, which in so small a cell gains up to 0.10 eV too much by exchange with itself, so it may be bound that much less.", "The remaining notes are on the crystal's structure and ground state.", "At its size, the gap in r²SCAN+rVV10 is typically 20 to 40% too narrow, by our tests, and can be under half the real one."], "on_the_method": {"known_error": "Only two deep acceptors' levels were checked, which were 0.06 and 0.13 eV deeper than measured."}}, "run_times": {"this_property": ["Our DFT code, r²SCAN single point, 2 runs (8 atoms): 15 s (50 k-points) and 37 s (192 k-points) on 4 vCPUs (AMD EPYC).", "Our DFT code, r²SCAN single point with band energies (8 atoms, 100 k-points, bands at 178 k-points): 15 s on 16 vCPUs (AMD EPYC).", "Our DFT code, r²SCAN single point with band energies, 2 runs (8 atoms, 100 k-points): 30 s (bands at 56 k-points) and 32 s (bands at 68 k-points) on 4 vCPUs (AMD EPYC).", "Our DFT code, HSE06 single point with band energies (8 atoms, 72 k-points, bands at 6 k-points): 3.5 min on 16 vCPUs (AMD EPYC).", "Our DFT code, r²SCAN single point with band energies (8 atoms, 96 k-points, bands at 4 k-points): 16 s on 4 vCPUs (AMD EPYC).", "Our DFT code, r²SCAN DFPT Γ-point phonons, permittivity and Born charges with their ground state (8 atoms, 100 k-points, 840-point k-mesh for the density and further k-points of its own for the field's response): 3.2 min on 16 vCPUs (AMD EPYC).", "pydefect, finite-size charge corrections, 30 runs: 2 to 3 s each on 4 vCPUs (AMD EPYC), summing to 73 s.", "Its runs, timed or not, include those on the perfect crystal, and the semilocal search for the defect's structures."]}}